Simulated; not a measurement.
{"formula": "NaBi2RhO6", "space_group": "R3", "property": "band gap", "method": {"name": "HSE06, without phonons or spin–orbit coupling, but for the values that name the coupling", "program": "dft", "known_error": "In our tests on 13 compounds of Ru, Rh or Os without moments, to which it gave under 2.3 eV, HSE06's gap was always wider than the measured one, by 0.35 eV on average."}, "notes": ["HSE06's band edges were sought on its k-mesh, at points where the ground state's bands lie at or near their edges, and where its own levels pointed to a narrower gap. So a place that symmetry doesn't fix is usually taken from those bands, and is only rough.", "The change that spin–orbit coupling makes to the gap is from HSE06 made self-consistent with it.", "Coordinates of k are in the reciprocal axes of the conventional cell."], "values": {"band_gap_eV": 1.12, "gap_type": "indirect", "valence_top_at": "near k = (0.53, −0.21, 0.83)", "conduction_bottom_at": "zone-boundary point k = (0.5, 0, 0.5)", "least_direct_gap_eV": 1.17, "least_direct_gap_at": "zone-boundary point k = (0.5, 0, 0.5)", "band_gap_with_spin_orbit_eV": 1.03, "least_direct_gap_with_spin_orbit_eV": 1.1}, "structure": {"cell": {"a": 5.567, "c": 15.211}, "sites": [["Na", "3a", 0, 0, 0], ["Bi", "3a", 0, 0, 0.2101], ["Bi", "3a", 0, 0, 0.7275], ["Rh", "3a", 0, 0, 0.5228], ["O", "9b", 0.0467, 0.3362, 0.1198], ["O", "9b", 0.0515, 0.6717, 0.2696]], "relaxed_in": "r²SCAN", "starting_structure": "a calculated one from the Alexandria database"}, "ground_state": {"method": "r²SCAN", "program": "dft", "energy_above_hull_meV_per_atom": 29, "band_gap_eV": 0.49, "band_gap_with_spin_orbit_eV": 0.42, "magnetic_order": "none"}, "notes_on_the_results": {"notes": ["At their nearest, the two edges' k-points lie 0.29 Å⁻¹ apart.", "The coupling changes the ground state's gap by at most a third, and on average narrows its direct gaps by under a third of the least one, so the bands are taken not to be inverted by it."]}, "run_times": {"this_property": ["HSE06 single point with band energies (10 atoms, 5×5×5 k-mesh, bands at 4 k-points): 53 s on 16 vCPUs (Intel Xeon).", "HSE06+SOC single point with band energies (10 atoms, 5×5×5 k-mesh, bands at 4 k-points): 7.2 min on 16 vCPUs (Intel Xeon).", "Together these used 2.2 vCPU-hours."]}}